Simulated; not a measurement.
{"formula": "Si2Te3S", "space_group": "Cm", "property": "lattice thermal conductivity", "of": {"temperature_K": 600}, "method": {"name": "the phonons' Boltzmann equation by relaxation times, with three-phonon and isotope scattering, and wave-like tunnelling between branches, on forces from r²SCAN+rVV10", "program": "The DFT code and phono3py 4.13, with our own scripts for the force constants", "known_error": "In our tests near 300 K, some in PBEsol, crystals that were too anharmonic for this method or had imaginary modes came out at 0.3 to 4 times the measured value."}, "notes": ["Te and S are ordered here on sites with like surroundings, over which a real sample may mix them at random. The conductivity is the ordered model's. Scattering by disorder is left out, so the disordered alloy's may be several times lower, above all where it mixes unlike masses.", "An element's sites are numbered in the order in which the structure lists them.", "Wavevectors q are in the reciprocal axes of the conventional cell.", "The values leave out spin–orbit coupling.", "The remaining notes are on the crystal's structure and ground state.", "Without spin–orbit coupling, a narrow gap in r²SCAN+rVV10 of a compound of Sb, Te, Hg or Tl can be too wide as well as too narrow."], "caution": "Some of these results are doubtful; see the notes after them.", "structure": {"cell": {"a": 11.691, "b": 6.172, "c": 6.511, "beta": 122.79}, "sites": [["Si", "4b", 0, 0.2403, 0], ["Te", "2a", 0.1334, 0, 0.366], ["Te", "2a", 0.3617, 0, 0.0793], ["Te", "2a", 0.6264, 0, 0.8926], ["S", "2a", 0.894, 0, 0.717]], "relaxed_in": "r²SCAN+rVV10", "starting_structure": "a calculated one from the Open Quantum Materials Database"}, "values": {"conductivity_W_per_m_K": null}, "ground_state": {"method": "r²SCAN+rVV10", "program": "dft", "energy_above_hull_meV_per_atom": 52, "magnetic_order": "none"}, "notes_on_the_results": {"notes": ["The conductivity isn't settled, since the fitted force constants give imaginary phonons, among them one of 8i cm⁻¹ at q = (0, 0, 1/2) (in the Brillouin zone of Cm), moving the atoms mostly along b, with 82% of its kinetic energy on Te (27% on Te2 and 27% on Te1) and 12% on Si, which may be the fit's error or a real instability.", "With the imaginary modes simply left out, phono3py gives 0.81 W/(m K) at 600 K, as a mean over directions, with principal values from 0.30 to 1.7. That is by relaxation times and tunnelling, and without four-phonon scattering. It may be far off, and counts as no value. In our test in DFT, five real crystals with modes of up to 110i cm⁻¹ came out at 0.3 to 1.9 times their measured conductivities.", "Its harmonic spectrum, by frozen waves, leaves it unsettled whether any mode is imaginary. The lowest came out at 8i cm⁻¹ at q = (0, 0, 1/2)."]}, "run_times": {"this_property": ["Drawing of randomly displaced supercells: 2 s on 4 vCPUs (AMD EPYC).", "r²SCAN+rVV10 single point, 150 runs: from 6 s (30 atoms, 6 k-points) to 17 s (30 atoms, 9 k-points) on 16 vCPUs (AMD EPYC), summing to 26 min.", "r²SCAN+rVV10 single point, 98 runs: from 11 s (18 atoms, 9 k-points) to 23 s (24 atoms, 9 k-points) on 4 vCPUs (AMD EPYC), summing to 26 min.", "r²SCAN DFPT permittivity and Born charges with their ground state (6 atoms, 120 k-points, further k-points of its own for the field's response): 25 s on 16 vCPUs (AMD EPYC).", "phono3py, harmonic phonons, after a fit of force constants to given forces (6 atoms, 2,002 q-points): 41 s on 16 vCPUs (AMD EPYC).", "phono3py, phonon Boltzmann transport by relaxation times with three-phonon scattering, after a fit of force constants to given forces (6 atoms, 2,002 q-points): 3.6 min on 16 vCPUs (AMD EPYC).", "Together these used 9.9 vCPU-hours."]}}